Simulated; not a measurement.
{"title": "Selective deposition: H₂ [hydrogen] on what MoO₂Br₂ [dibromodioxomolybdenum] leaves on a disordered RuO₂ layer on Ru(0001), with 3.8 OH per nm² (a model of ruthenium's native oxide)", "notation": "A star marks what is bound to the surface. ·H marks a molecule or ligand that has taken up a hydrogen. ·H₂ marks one that has taken up two. Where an atom is called the face's, it may be the fragment's.", "series": [{"series": "Selective deposition: H₂ [hydrogen] on what MoO₂Br₂ [dibromodioxomolybdenum] leaves on each surface", "what_changes": "the surface"}, {"series": "Selective deposition: H₂ [hydrogen] on what each precursor leaves on a disordered RuO₂ layer on Ru(0001), with 3.8 OH per nm² (a model of ruthenium's native oxide)", "what_changes": "the precursor"}, {"series": "Selective deposition: each co-reactant on what MoO₂Br₂ [dibromodioxomolybdenum] leaves on a disordered RuO₂ layer on Ru(0001), with 3.8 OH per nm² (a model of ruthenium's native oxide)", "what_changes": "the co-reactant"}], "method": {"slab": "The slab has 3 atomic layers of the metal, of which the lowest is held at the bulk's places, under 16 formula units of RuO₂ that a learned potential cooled from 1400 K. r²SCAN+rVV10 chose the places of three split water molecules, and then relaxed shaken forms and the potential's annealed ones, until 60 further shakes gained under 0.02 eV. It carries the product of the fastest first reaction that was found, O–H* + MoO₂Br₂ → O–MoO₂Br* + HBr. For this record DFT relaxed all but the 25 held atoms of the slab's 135 (MoRu₉₁H₅O₃₇Br), in a periodic cell of 13.49 by 13.49 Å at 120° (1.57 nm²) that is 27.5 Å high.", "dft": "Plane-wave PAW DFT, with a cutoff of 540 eV (around which the plane waves fade out), the single k-point (0.25, 0.25), Gaussian smearing of 0.2 eV and a dipole correction. Each gas is one molecule in a box, at the same cutoff. Structures were converged on r²SCAN+rVV10's own forces, to 0.03 eV/Å unless a doubt says otherwise, by our optimiser, in which a learned potential only chooses the next point. Each energy is then a single point with a search for lower electronic states, magnetic ones included. The values in optB88-vdW, rev-vdW-DF2 and RPBE are such single points on r²SCAN+rVV10's structures, and not those methods' own minima or saddles. RPBE has no dispersion term, so can put a state that dispersion binds, as it does a large adsorbed molecule, far too high.", "search_for_poses": "The bound state is the lowest unreacted one that the searches for reactions met, so only places near the reacting sites were tried.", "search_for_reactions": "The sorts of reaction were chosen by rule, from the molecule's groups and the face's sites. Each was searched with the potential PET-MAD (PET-MAD-S 1.6, learned from r²SCAN without spin), with D3(BJ) added, from many docked starts at a few sites of each kind, by climbing from half-made bonds and by driving them. DFT followed the likeliest paths of the likeliest sorts, going by their tops and by how firmly their products are held. A product is its own path's, and a lower one may lie at another site. A saddle has a negative curvature in DFT, and was followed down on both sides. No barrier was searched for between the gas, the bound state and a path's own start. A lower path, or another reaction altogether, may exist.", "warnings": "The optimiser's points go through the program's interface for dynamics, which can warn of a trajectory's energy whenever the search jumps to an unrelated structure. A real change of electronic state at a given structure shows against its single point, and is then listed as a doubt.", "states": "All of these are r²SCAN+rVV10's, unless a key names another method. An atom's number is its place in the cell, and a bonded neighbour is any atom within about 1.3 times the sum of the covalent radii, which at a saddle can be a mere contact. Energies count from the surface before the step, with any arriving gas far away. An imaginary wavenumber is from DFT's curvature along a direction that the optimiser's model gave, so its size is a lower limit. Atoms' moments are Hirshfeld's. Where a molecule has no bound empty level, its LUMO is a state of its box. The dipole is the whole cell's, and is positive where its positive end is on top. Lists of vibrations hold the other atoms still, and so can give a smaller imaginary one. Positions are those of the molecule and the atoms that hold it, with the vacuum along +z."}, "known_errors": ["This method's transition states missed our check against measurements: r²SCAN+rVV10 put 18 of 19, mostly of small molecules on silicon and metals, lower against the gas than experiments do, and was off by 0.38 eV on average (76% of their mean size, or 3.7 decades in a rate at 250 °C), and rev-vdW-DF2 by 0.30 eV (59%). A second check judged r²SCAN+rVV10's mean errors by pass marks that we fixed beforehand. Its measurements are mostly of small molecules, and its desorptions mostly of weakly bound ones, near 200 K. The 55 free-energy barriers to desorption from metals were 22% off, mostly too high, which passes, but is no better than guessing one value for all (rev-vdW-DF2 was 30% off, mostly too low, and misses). Without Au and Ag r²SCAN+rVV10's error is 32%, which would miss. The 31 on bare oxides and graphite were 18% off, which passes (rev-vdW-DF2 was 29% off, and misses). The 20 prefactors of desorption were 1.5 decades off, mostly too high, which only just passes, but is no better than guessing one value for all. The 16 free-energy barriers to a first reaction on metals were 26% off, mostly too low, which misses (rev-vdW-DF2 was 26% off, mostly too low, and misses). The 14 free-energy barriers to a layer's decomposition on metals were 51% off, mostly too high, which misses, and is no better than guessing one value for all (rev-vdW-DF2 was 50% off, and misses). The worst was four times too high, in a perfect layer that left its fragments no free site, and 3 more layers gave no value. The 10 chances that a precursor reacts at a collision were 4.2 decades off, too high in 8, which misses, and is no better than guessing one value for all (rev-vdW-DF2 was 4.0 decades off, too high in 8, and misses). About half of those references are our estimates from the dose that saturates a face, whereas the calculation is for its best site. The 12 chances that H₂ or CH₄ reacts at a collision with a metal were 1.6 decades off, too high in 12, which passes (rev-vdW-DF2 was 1.0 decades off, too high in 10, and passes). The 43 full layers' densities were 27% off, which misses. On metals the outcome was right for 42 of 43 molecules that react on heating, and 18 of 27 that leave whole, which misses. Another 5 of its slowest cases hadn't ended. No rate was checked for a precursor of Mo, Ru or Hf, on a native oxide, or for any precursor on a layer.", "In r²SCAN+rVV10, 39 bound states moved by 0.02 eV on average (1% of the binding), and by 0.2 eV at most. The tops of 34 fastest reactions moved by 0.11 eV (11% of the barrier): four were lower by 0.1 to 0.5 eV, and three were higher, the worst by 0.8 and 1.2 eV. Once a slower reaction's top fell by 0.5 eV, which made it the fastest. Both searches share their potentials and their rules for sites, so they can miss the same path.", "Outside the rates, energies are electronic ones, extrapolated to no smearing, with no zero-point, thermal or entropy terms and no spin–orbit coupling. They hold for this slab and coverage, and the slab's size wasn't varied for this case.", "The face is one ideal slab, without steps, defects or impurities other than any that its description names, and it carries one such molecule in each cell.", "These are calculated steps on ideal slabs, and no forecast of whether or where a film grows, even where the methods agree. A rule that we built on such steps called 22 of 50 published cases of selective deposition rightly (44%), where always saying “no selectivity” gets 25."], "binding": {"value": {"quantity": "adsorption energy, which is negative where it binds. With its sign turned it's the barrier to desorption, if none lies in the way of adsorption", "eV": {"r²SCAN+rVV10": -0.1, "optB88-vdW": -0.12, "rev-vdW-DF2": -0.1, "RPBE": 0.01}, "agreement": "The slab's 3 methods with dispersion agree on the sign, and span 0.02 eV, about a value near zero."}, "held_by": "no bond or hydrogen bond, going by distances", "shortest_distances_Å": {"its H to the face's H": 2.07}, "states": {"the surface alone": {"bonded_neighbours_Å": {"H131": "O90 0.97"}, "bader_charges_e": {"H131": 0.59}, "moments_muB": {"cell": -4.88, "H131": 0.0}, "work_function_eV": 5.86, "cell's_moment_by_method_muB": {"r²SCAN+rVV10": 4.9, "rev-vdW-DF2": 0.5, "optB88-vdW": 0.7, "RPBE": 0.8}, "dipole_e_Å": -0.52}, "the free molecule": {"bonded_neighbours_Å": {"H136": "H137 0.74", "H137": "H136 0.74"}, "bader_charges_e": {"H136": 0.0, "H137": 0.0}, "homo_lumo_gap_eV": {"r²SCAN+rVV10": 10.91}}, "the bound molecule": {"bonded_neighbours_Å": {"H131": "O90 0.97", "H136": "H137 0.75", "H137": "H136 0.75"}, "bader_charges_e": {"H131": 0.6, "H136": 0.02, "H137": -0.01, "sum over the atoms from the gas": 0.01}, "moments_muB": {"cell": -4.87, "H131": 0.0, "H136": 0.0, "H137": 0.0}, "work_function_eV": 5.84, "dipole_e_Å": -0.5}}, "vibrations": {"method": "r²SCAN+rVV10, harmonic, with imaginary wavenumbers written as negative", "moving_atoms": "H2", "zero_point_energy_less_the_reactants_eV": 0.06, "wavenumbers_per_cm": [4354, 451, 225, 198, 131, 36]}, "positions_Å": "O90 2.23 5.00 14.61; H131 1.80 5.33 15.42; H136 0.38 6.55 16.28; H137 0.72 6.32 16.90"}, "notes_on_the_binding": ["In optB88-vdW the atoms' moments differ much from r²SCAN+rVV10's in the surface alone and the bound molecule.", "In rev-vdW-DF2 the atoms' moments differ much from r²SCAN+rVV10's in the surface alone and the bound molecule.", "In RPBE the atoms' moments differ much from r²SCAN+rVV10's in the surface alone and the bound molecule."], "reactions": [{"sort": "transfer of its hydrogen to the fragment's Br", "equation": "MoO₂Br* + H₂ → MoHO₂* + HBr", "reacting_bonds": {"where_the_path's_search_began": "at the grafted Mo, with the molecule's hydrogen going straight to the Br", "bonds_to_form": ["H137–Br135", "Mo132–H136"], "bonds_to_break": ["H136–H137"], "bonds_free_to_break_or_stay": ["Mo132–Br135"]}, "outcome": "One saddle was found on the path.", "values": [{"quantity": "barrier, from the bound molecule to the highest saddle", "eV": {"r²SCAN+rVV10": 1.42, "optB88-vdW": 1.42, "rev-vdW-DF2": 1.37, "RPBE": 1.29}, "agreement": "The slab's 3 methods with dispersion span 0.05 eV, or 4% of r²SCAN+rVV10's value."}, {"quantity": "energy of the highest saddle, from the reactants apart", "eV": {"r²SCAN+rVV10": 1.32, "optB88-vdW": 1.31, "rev-vdW-DF2": 1.27, "RPBE": 1.3}, "agreement": "The slab's 3 methods with dispersion agree on the sign, and span 0.05 eV, or 4% of r²SCAN+rVV10's value. RPBE, without dispersion, has the same sign as r²SCAN+rVV10."}, {"quantity": "reaction energy with all the products on the surface, from the reactants apart", "eV": {"r²SCAN+rVV10": 1.06, "optB88-vdW": 1.05, "rev-vdW-DF2": 1.02, "RPBE": 1.11}, "agreement": "The slab's 3 methods with dispersion agree on the sign, and span 0.04 eV, or 4% of r²SCAN+rVV10's value. RPBE, without dispersion, has the same sign as r²SCAN+rVV10."}, {"quantity": "reaction energy with the by-product in the gas, from the reactants apart", "eV": {"r²SCAN+rVV10": 1.42, "optB88-vdW": 1.39, "rev-vdW-DF2": 1.33, "RPBE": 1.08}, "agreement": "The slab's 3 methods with dispersion agree on the sign, and span 0.09 eV, or 6% of r²SCAN+rVV10's value. RPBE, without dispersion, has the same sign as r²SCAN+rVV10."}, {"quantity": "desorption energy of the by-product, which includes the surface's relaxation afterwards, with no barrier searched for", "eV": {"r²SCAN+rVV10": 0.37, "optB88-vdW": 0.34, "rev-vdW-DF2": 0.31, "RPBE": -0.03}, "agreement": "The slab's 3 methods with dispersion agree on the sign, and span 0.06 eV, or 16% of r²SCAN+rVV10's value."}], "notes": ["In optB88-vdW the atoms' moments differ much from r²SCAN+rVV10's in the surface before the step, the saddle, the path's end, the adsorbed complex and the surface after the step.", "In rev-vdW-DF2 the atoms' moments differ much from r²SCAN+rVV10's in the surface before the step, the saddle, the path's end, the adsorbed complex and the surface after the step.", "In RPBE the atoms' moments differ much from r²SCAN+rVV10's in the surface before the step, the saddle, the path's end, the adsorbed complex and the surface after the step."], "states": [{"state": "the path's start", "is": "a minimum", "energy_eV": 0.04, "lengths_Å": {"H137–Br135": 3.19, "Mo132–H136": 2.76, "H136–H137": 0.75, "Mo132–Br135": 2.56}, "other_bonds_since_the_reactants": "O90–Mo132 formed, and O107–Mo132 parted"}, {"state": "the saddle", "is": "a saddle", "energy_eV": 1.32, "lengths_Å": {"H137–Br135": 1.73, "Mo132–H136": 1.86, "H136–H137": 0.96, "Mo132–Br135": 3.47}, "angles_deg": {"H136–H137–Br135": 174, "Mo132–Br135–H137": 33, "H137–H136–Mo132": 100, "Br135–Mo132–H136": 50}, "imaginary_wavenumber_per_cm": 195, "bonded_neighbours_Å": {"Mo132": "O134 1.68, O133 1.76, O124 1.79, O90 2.38, H136 1.86", "Br135": "H137 1.73", "H136": "H137 0.96, Mo132 1.86", "H137": "H136 0.96, Br135 1.73"}, "bader_charges_e": {"Mo132": 2.55, "Br135": -0.46, "H136": -0.29, "H137": 0.22}, "moments_muB": {"cell": -4.85, "Mo132": 0.0, "Br135": 0.0, "H136": 0.0, "H137": 0.0}, "work_function_eV": 6.12, "dipole_e_Å": -0.75, "other_bonds_since_the_reactants": "O90–Mo132 formed, and O107–Mo132 parted"}, {"state": "the path's end", "is": "a minimum", "energy_eV": 1.06, "lengths_Å": {"H137–Br135": 1.49, "Mo132–H136": 1.75, "H136–H137": 1.33, "Mo132–Br135": 4.14}, "bonded_neighbours_Å": {"Mo132": "O134 1.68, O133 1.78, O124 1.80, O107 2.34, H136 1.75", "Br135": "H137 1.49", "H136": "Mo132 1.75", "H137": "Br135 1.49"}, "bader_charges_e": {"Mo132": 2.5, "Br135": -0.27, "H136": -0.36, "H137": 0.22}, "moments_muB": {"cell": -4.85, "Mo132": 0.0, "Br135": 0.0, "H136": 0.0, "H137": 0.0}, "work_function_eV": 5.89, "dipole_e_Å": -0.54}, {"state": "the surface after the step", "is": "a minimum", "lengths_Å": {"Mo132–H136": 1.71}, "bonded_neighbours_Å": {"Mo132": "O134 1.68, O133 1.78, O124 1.80, O107 2.54, H136 1.71", "H136": "Mo132 1.71"}, "bader_charges_e": {"Mo132": 2.48, "H136": -0.35}, "moments_muB": {"cell": -4.83, "Mo132": 0.0, "H136": 0.0}, "work_function_eV": 5.77, "cell's_moment_by_method_muB": {"r²SCAN+rVV10": 4.8, "rev-vdW-DF2": 0.6, "optB88-vdW": 0.8, "RPBE": 0.9}, "dipole_e_Å": -0.44}, {"state": "the leaving gas", "is": "a molecule of HBr", "lengths_Å": {"H137–Br135": 1.42}, "bonded_neighbours_Å": {"Br135": "H137 1.42", "H137": "Br135 1.42"}, "bader_charges_e": {"Br135": -0.13, "H137": 0.13}, "homo_lumo_gap_eV": {"r²SCAN+rVV10": 6.8}}], "vibrations_at_its_top": {"method": "r²SCAN+rVV10, harmonic, with imaginary wavenumbers written as negative", "moving_atoms": "H2BrMoO2", "zero_point_energy_less_the_reactants_eV": 0.1, "wavenumbers_per_cm": [1827, 1530, 1003, 973, 966, 827, 584, 504, 384, 327, 282, 214, 178, 101, 81, 46, 26, -172]}, "positions_Å": {"the saddle": "O90 2.21 5.06 14.72; O124 5.22 4.76 14.98; Mo132 3.94 3.71 15.64; O133 3.33 2.65 14.37; O134 4.67 2.72 16.78; Br135 3.28 6.64 17.39; H136 2.68 4.05 16.96; H137 2.91 4.96 17.18", "the surface after the step": "O107 5.52 2.81 13.31; O124 5.39 4.77 15.00; Mo132 4.33 3.40 15.48; O133 3.30 2.53 14.32; O134 5.21 2.27 16.37; H136 3.38 3.98 16.78"}}, {"sort": "transfer of its hydrogen to the fragment's O", "equation": "MoO₂Br* + H₂ → MoHOBr(OH)*", "reacting_bonds": {"where_the_path's_search_began": "at the grafted Mo, with the molecule's hydrogen going straight to the O", "bonds_to_form": ["H137–O133", "Mo132–H136"], "bonds_to_break": ["H136–H137"]}, "outcome": "One saddle was found on the path.", "values": [{"quantity": "barrier, from the bound molecule to the highest saddle", "eV": {"r²SCAN+rVV10": 1.24, "optB88-vdW": 1.31, "rev-vdW-DF2": 1.23, "RPBE": 1.29}, "agreement": "The slab's 3 methods with dispersion span 0.08 eV, or 6% of r²SCAN+rVV10's value."}, {"quantity": "energy of the highest saddle, from the reactants apart", "eV": {"r²SCAN+rVV10": 1.14, "optB88-vdW": 1.2, "rev-vdW-DF2": 1.14, "RPBE": 1.3}, "agreement": "The slab's 3 methods with dispersion agree on the sign, and span 0.06 eV, or 5% of r²SCAN+rVV10's value. RPBE, without dispersion, has the same sign as r²SCAN+rVV10."}, {"quantity": "reaction energy with all the products on the surface, from the reactants apart", "eV": {"r²SCAN+rVV10": 0.22, "optB88-vdW": 0.31, "rev-vdW-DF2": 0.28, "RPBE": 0.42}, "agreement": "The slab's 3 methods with dispersion agree on the sign, and span 0.09 eV, or 41% of r²SCAN+rVV10's value. RPBE, without dispersion, has the same sign as r²SCAN+rVV10."}], "notes": ["In optB88-vdW the atoms' moments differ much from r²SCAN+rVV10's in the surface before the step, the saddle, the path's end and the adsorbed complex.", "In rev-vdW-DF2 the atoms' moments differ much from r²SCAN+rVV10's in the surface before the step, the saddle, the path's end and the adsorbed complex.", "In RPBE the atoms' moments differ much from r²SCAN+rVV10's in the surface before the step, the saddle, the path's end and the adsorbed complex."], "states": [{"state": "the saddle", "is": "a saddle", "energy_eV": 1.14, "lengths_Å": {"H137–O133": 1.24, "Mo132–H136": 1.92, "H136–H137": 1.04}, "angles_deg": {"H136–H137–O133": 143, "H137–H136–Mo132": 76}, "imaginary_wavenumber_per_cm": 1469, "bonded_neighbours_Å": {"Mo132": "O134 1.67, O124 1.79, O133 1.93, H136 1.92, H137 1.95, Br135 2.50", "O133": "H137 1.24, Mo132 1.93, Ru79 2.18", "H136": "Mo132 1.92", "H137": "O133 1.24, Mo132 1.95"}, "bader_charges_e": {"Mo132": 2.49, "O133": -1.03, "H136": -0.34, "H137": 0.41, "sum over the atoms from the gas": 0.08}, "moments_muB": {"cell": -4.86, "Mo132": 0.0, "O133": 0.0, "H136": 0.0, "H137": 0.0}, "work_function_eV": 5.93, "dipole_e_Å": -0.58, "other_bonds_since_the_reactants": "O107–Mo132 parted"}, {"state": "the path's end", "is": "a minimum", "energy_eV": 0.22, "lengths_Å": {"H137–O133": 0.97, "Mo132–H136": 1.73, "H136–H137": 2.11}, "bonded_neighbours_Å": {"Mo132": "O134 1.66, O124 1.82, O133 2.02, H136 1.73, Br135 2.47", "O133": "H137 0.97, Mo132 2.02, Ru79 2.23", "H136": "Mo132 1.73", "H137": "O133 0.97"}, "bader_charges_e": {"Mo132": 2.41, "O133": -1.13, "H136": -0.31, "H137": 0.62, "sum over the atoms from the gas": 0.31}, "moments_muB": {"cell": -4.93, "Mo132": 0.0, "O133": 0.0, "H136": 0.0, "H137": 0.0}, "work_function_eV": 5.98, "dipole_e_Å": -0.62, "other_bonds_since_the_reactants": "O107–Mo132 parted"}]}], "other_sorts_that_were_searched": [{"sort": "addition of its H–H to the fragment's oxygen", "equation": "MoO₂Br* + H₂ → (MoO₂Br·H₂)*, with its H–H bond parted", "outcome": "The potential ranked it behind those above, so DFT didn't follow it."}], "rates": {"about": "Rates are by transition-state theory, from each named method's energies on r²SCAN+rVV10's structures, with a value for each temperature. The spread is the range of the methods' logarithms. rev-vdW-DF2 and optB88-vdW are close kin, so their agreement shows little. Gases are ideal, with their translation, rigid rotation, symmetry number and spin. Calculated vibrations are r²SCAN+rVV10's harmonic ones, of the whole molecule and of the surface's light atoms that it engages. A small imaginary one counts as real, and any under 50 cm⁻¹ is raised to that. Estimated vibrations come from a rule of ours, which turns a gas's rigid motions into soft vibrations and is fitted to calculated ones, so their prefactors are only typical ones. On 919 calculated states, most of them outside that fit, it misses the free energy's thermal part by 12% on average (about 13-fold in a rate at 280 °C), and by far more with bulky ligands, so it's shifted to match a like calculated state where there is one. Where H₂ meets a precursor's fragment, the estimate for a top or an added product is instead the median of the like calculated ones, which misses those by 7% on average. Every site is taken to cover 0.2 nm², to match the calculated one, to ignore its neighbours and to trap each molecule that strikes it while it's empty. Desorption follows from that by detailed balance. “At once” marks a constant over kT/h, about 10¹³ s⁻¹, where this theory fails and no spread is given. A reaction's rate is how fast an unreacted site is converted for good, if that were its only reaction. A product can fall back until its by-product leaves, or until a further step uses it up, which is assumed to take a second. Only the time that a site spends unreacted is counted, so a rate can exceed that step's. The rate includes the wait for a molecule, so it can't exceed the collisions, and methods that all reach that limit may still differ on the barrier. Tunnelling, other conformers and a weakly bound molecule's free gliding are left out, so the spread isn't the whole error. These are single steps on an ideal face, and not rates of growth.", "celsius": [150, 250, 350, 450], "gas_pressure_Pa": 10, "log10_collisions_with_a_site_per_second": [5.3, 5.2, 5.2, 5.1], "the_whole_molecule": {"vibrations": "calculated", "entropy_of_adsorption_J_per_mol_K_at_250_C_and_1_bar": -72, "desorption": {"log10_prefactor_per_second_at_250_C": 12.8, "arrhenius_activation_energy_eV_at_250_C": {"r²SCAN+rVV10": 0.0, "rev-vdW-DF2": 0.0, "optB88-vdW": 0.02}, "log10_rate_constant_per_second": {"r²SCAN+rVV10": [12.7, 12.7, 12.7, 12.7], "rev-vdW-DF2": [12.7, 12.7, 12.7, 12.7], "optB88-vdW": [12.5, 12.6, 12.6, 12.6], "spread": [0.2, 0.1, 0.1, 0.1]}}, "log10_share_of_sites_taken_if_it_did_not_react": {"r²SCAN+rVV10": [-7.4, -7.5, -7.5, -7.6], "rev-vdW-DF2": [-7.5, -7.5, -7.6, -7.6], "optB88-vdW": [-7.2, -7.3, -7.4, -7.4], "spread": [0.3, 0.2, 0.2, 0.2]}}, "reactions": [{"equation": "MoO₂Br* + H₂ → MoHO₂* + HBr", "vibrations": "calculated", "over_its_transition_state_from_the_bound_molecule": {"log10_prefactor_per_second_at_250_C": 10.0, "arrhenius_activation_energy_eV_at_250_C": {"r²SCAN+rVV10": 1.37, "rev-vdW-DF2": 1.32, "optB88-vdW": 1.38}, "log10_rate_constant_per_second": {"r²SCAN+rVV10": [-6.3, -3.2, -1.1, 0.5], "rev-vdW-DF2": [-5.7, -2.7, -0.7, 0.8], "optB88-vdW": [-6.4, -3.3, -1.1, 0.4], "spread": [0.7, 0.6, 0.4, 0.4]}}, "log10_reverse_rate_constant_per_second": {"r²SCAN+rVV10": [9.0, 9.6, 10.0, 10.3], "rev-vdW-DF2": [9.1, 9.7, 10.1, 10.4], "optB88-vdW": [9.0, 9.6, 10.0, 10.3], "spread": [0.1, 0.1, 0.1, 0.1]}, "desorption_of_its_by_product": {"log10_prefactor_per_second_at_250_C": 15.1, "arrhenius_activation_energy_eV_at_250_C": {"r²SCAN+rVV10": 0.32, "rev-vdW-DF2": 0.26, "optB88-vdW": 0.29}, "log10_rate_constant_per_second": {"r²SCAN+rVV10": [11.3, 12.1, 12.5, 12.9], "rev-vdW-DF2": [12.0, 12.6, 13.0, "at once"], "optB88-vdW": [11.6, 12.3, 12.7, 13.0], "spread": [0.7, 0.5, 0.5, null]}}, "log10_chance_that_a_colliding_molecule_reacts_before_it_leaves": {"r²SCAN+rVV10": [-19.0, -15.9, -13.8, -12.2], "rev-vdW-DF2": [-18.5, -15.5, -13.4, -11.9], "optB88-vdW": [-18.9, -15.8, -13.7, -12.2], "spread": [0.5, 0.4, 0.4, 0.3]}, "log10_rate_per_site_per_second_if_it_were_the_only_reaction": {"r²SCAN+rVV10": [-13.7, -10.7, -8.6, -7.1], "rev-vdW-DF2": [-13.2, -10.3, -8.2, -6.8], "optB88-vdW": [-13.6, -10.6, -8.5, -7.0], "spread": [0.5, 0.4, 0.4, 0.3]}}, {"equation": "MoO₂Br* + H₂ → MoHOBr(OH)*", "note": "By r²SCAN+rVV10 at 150 °C its product mostly falls back, so its rate rests on the assumed further step, and would be higher if that is quicker.", "vibrations": "calculated and estimated", "over_its_transition_state_from_the_bound_molecule": {"log10_prefactor_per_second_at_250_C": 10.2, "log10_rate_constant_per_second": {"r²SCAN+rVV10": [-4.1, -1.3, 0.5, 1.8], "rev-vdW-DF2": [-4.0, -1.3, 0.5, 1.9], "optB88-vdW": [-5.0, -2.1, -0.1, 1.3], "spread": [1.0, 0.8, 0.6, 0.6]}}, "log10_rate_per_site_per_second_if_it_were_the_only_reaction": {"r²SCAN+rVV10": [-15.0, -14.1, -13.6, -13.2], "rev-vdW-DF2": [-15.7, -14.7, -14.0, -13.6], "optB88-vdW": [-16.0, -14.9, -14.2, -13.7], "spread": [1.0, 0.8, 0.6, 0.5]}}]}, "notes_on_the_results": {"doubts": ["This is one patch of 1.6 nm², whose sites differ from each other and from other patches', and it has many forms of much the same energy. Its thickness and oxygen content were set, and not calculated. In r²SCAN+rVV10 some of its Ru have weak moments, which weren't checked against a measurement.", "The fragment is taken as given. By r²SCAN+rVV10 at 250 °C and 10 Pa it forms at 10^0.3 s⁻¹ for each site."]}, "run_times": ["r²SCAN+rVV10 relaxation, with the learned potential PET-MAD choosing the steps, 10 runs (135 to 137 atoms): 1,992 to 6,401 s each on 16 vCPUs (AMD EPYC, Intel Xeon).", "r²SCAN+rVV10 single point, with a search for lower electronic states, 16 runs (135 to 137 atoms): 931 to 4,033 s each on 16 vCPUs (AMD EPYC, Intel Xeon).", "r²SCAN+rVV10 relaxation of a molecule in the DFT code, with the learned potential PET-MAD choosing the steps, 2 runs (2 atoms): 13 to 17 s each on 8 vCPUs (AMD EPYC).", "r²SCAN+rVV10 single point of a molecule in the DFT code, with a search for lower electronic states, 2 runs (2 atoms): 17 to 18 s each on 8 vCPUs (AMD EPYC).", "search for the step's paths with the learned potential PET-MAD and D3(BJ), 3 runs (137 atoms): 1,933 to 3,516 s each on 16 vCPUs (AMD EPYC).", "r²SCAN+rVV10 search for saddles and their ends in the DFT code, with the learned potential PET-MAD choosing the steps, 2 runs (137 atoms): 9,486 to 23,647 s each on 16 vCPUs (AMD EPYC, Intel Xeon).", "a run of the DFT code that needed more memory, 2 runs (137 atoms): 1,694 to 5,259 s each on 16 vCPUs (AMD EPYC, Intel Xeon).", "r²SCAN+rVV10 search for saddles and their ends in the DFT code, with the learned potential PET-MAD choosing the steps (137 atoms): 4,666 s on 32 vCPUs (Intel Xeon).", "anneals by molecular dynamics, and relaxations with a learned potential, and not DFT, 2 runs (135 to 137 atoms): 49 to 63 s each on one shared H100.", "rev-vdW-DF2 single point of a molecule in the DFT code, with a search for lower electronic states, 2 runs (2 atoms): 10 to 13 s each on 8 vCPUs (AMD EPYC).", "optB88-vdW single point of a molecule in the DFT code, with a search for lower electronic states, 2 runs (2 atoms): 10 to 13 s each on 8 vCPUs (AMD EPYC).", "RPBE single point of a molecule in the DFT code, with a search for lower electronic states, 2 runs (2 atoms): 6 to 8 s each on 8 vCPUs (AMD EPYC).", "rev-vdW-DF2 single point, with a search for lower electronic states (135 atoms): 755 s on 16 vCPUs (AMD EPYC).", "optB88-vdW single point, with a search for lower electronic states (135 atoms): 787 s on 16 vCPUs (AMD EPYC).", "RPBE single point, with a search for lower electronic states (135 atoms): 812 s on 16 vCPUs (Intel Xeon).", "rev-vdW-DF2 single points on 3 structures in the DFT code, with a search for lower electronic states (137 atoms): 5,193 s on 16 vCPUs (Intel Xeon).", "optB88-vdW single points on 3 structures in the DFT code, with a search for lower electronic states (137 atoms): 2,347 s on 16 vCPUs (AMD EPYC).", "RPBE single points on 3 structures in the DFT code, with a search for lower electronic states (137 atoms): 2,278 s on 16 vCPUs (Intel Xeon).", "rev-vdW-DF2 single points on 4 structures in the DFT code, with a search for lower electronic states (137 atoms): 3,023 s on 16 vCPUs (Intel Xeon).", "optB88-vdW single points on 4 structures in the DFT code, with a search for lower electronic states (137 atoms): 3,850 s on 16 vCPUs (Intel Xeon).", "RPBE single points on 4 structures in the DFT code, with a search for lower electronic states (137 atoms): 8,712 s on 16 vCPUs (Intel Xeon).", "r²SCAN+rVV10 force constants by finite differences in the DFT code, 7 runs (135 to 137 atoms): 1,656 to 4,912 s each on 16 vCPUs (AMD EPYC, Intel Xeon).", "r²SCAN+rVV10 force constants by finite differences in the DFT code, 2 runs (2 atoms): 25 to 31 s each on 8 vCPUs (AMD EPYC).", "r²SCAN+rVV10 force constants by finite differences in the DFT code (137 atoms): 1,845 s on 32 vCPUs (AMD EPYC)."]}